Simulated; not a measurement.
{"formula": "Ba4GaSb4", "space_group": "P4_2/nmc", "property": "band gap", "method": {"name": "HSE06, without phonons or spin–orbit coupling", "program": "dft", "known_error": "In our tests HSE06 closed several narrow gaps, of up to 0.3 eV, and an optical one of 0.75 eV. A zero can also be false where the real crystal has a lower symmetry."}, "values": {"band_gap_eV": 0.0, "band_gap_with_spin_orbit_eV": null}, "structure": {"origin_choice": 2, "cell": {"a": 9.941, "c": 7.161}, "sites": [["Ba", "8g", 0.25, 0.0136, 0.5507], ["Ga", "2a", 0.75, 0.25, 0.75], ["Sb", "8g", 0.25, 0.5194, 0.0459]], "relaxed_in": "r²SCAN+rVV10", "starting_structure": "a calculated one from the Alexandria database"}, "ground_state": {"method": "r²SCAN+rVV10", "program": "dft", "energy_above_hull_meV_per_atom": 47, "band_gap_eV": 0.0, "band_gap_with_spin_orbit_eV": 0.0, "magnetic_order": "none"}, "notes_on_the_results": {"notes": ["HSE06 with spin–orbit coupling wasn't run, since so plain a metal would have no gap with it either."]}, "run_times": {"this_property": ["HSE06 single point with band energies (18 atoms, 36 k-points, bands at 7 k-points): 69 s on 32 vCPUs (Intel Xeon)."]}}